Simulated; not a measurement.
{"formula": "La5Ni2Ga", "space_group": "I4/mcm", "property": "plasma frequency and Fermi velocity", "method": {"name": "r²SCAN", "program": "The DFT code and BoltzTraP2 26.3.1", "known_error": "In our tests on 28 metals, its plasma frequencies missed the measured ones by 13% in the median and were mostly too high, most of all in the magnets Fe and FeSn, at 1.7 and 2.6 times the measured."}, "notes": ["BoltzTraP2 interpolated the bands from 6517 irreducible k-points. The sums over the Fermi surface are at 300 K, without spin–orbit coupling. The plasma frequency is Drude's, unscreened. All electrons are taken to have one mean free path λ, which isn't calculated. Correlations that make electrons heavier are left out."], "structure": {"cell": {"a": 8.001, "c": 13.423}, "sites": [["La", "4c", 0, 0, 0], ["La", "16l", 0.1605, 0.6605, 0.1403], ["Ni", "8h", 0.3789, 0.8789, 0], ["Ga", "4a", 0, 0, 0.25]], "relaxed_in": "r²SCAN", "starting_structure": "a calculated one from the Alexandria database"}, "values": {"plasma_frequency_eV": 1.99, "rms_fermi_velocity_1e5_m_per_s": 2.41, "resistivity_times_mean_free_path_1e-16_ohm_m2": 33.2, "lowest_plasma_frequency_eV": 1.93, "highest_plasma_frequency_eV": 2.03, "resistivity_times_mean_free_path_along_best_axis_1e-16_ohm_m2": 32.1, "resistivity_times_mean_free_path_along_worst_axis_1e-16_ohm_m2": 35.4}, "ground_state": {"method": "r²SCAN", "program": "dft", "energy_above_hull_meV_per_atom": 19, "magnetic_order": "none"}, "notes_on_the_results": {"notes": ["The plasma frequency is 2.03 eV in the ab plane and 1.93 along c, with a root mean square of 1.99. On their own k-mesh, these sums have 0.71 states per eV and atom at the Fermi level.", "The resistivity times λ is 32.1 × 10⁻¹⁶ Ω m² in the ab plane and 35.4 along c, with a harmonic mean of 33.2."]}, "run_times": {"this_property": ["r²SCAN single point with band energies, 21 runs (16 atoms, 5×5×5 k-mesh): from 16 s (bands at 27 k-points) to 1.7 min (bands at 931 k-points) on 16 vCPUs, summing to 22 min.", "BoltzTraP2, band interpolation and Boltzmann transport, 6 runs (16 atoms, 12 bands): from 3 s (59 irreducible k-points) to 65 s (2,326 irreducible k-points) on 4 vCPUs (AMD EPYC), summing to 93 s.", "BoltzTraP2, band interpolation and Boltzmann transport (16 atoms, 12 bands, 6,517 irreducible k-points): 4.1 min on 32 vCPUs (AMD EPYC).", "Together these used 8.1 vCPU-hours."]}}